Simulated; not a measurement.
{"material": "Au(001) on W-ended WC(0001) (tungsten carbide structure)", "family": "metal films on conducting carbides and nitrides", "design": {"metal": "Au(001)", "substrate": "WC(0001):W"}, "interface": "Au(001) on W-ended WC(0001) (tungsten carbide structure)", "metal_structure": "fcc", "model": "A clean film on a clean face, at 0 K. It is strained to a common cell with at least six of its atoms to a layer, and never to a smaller one or a multiple of that, even where the two lattices match, so it usually meets the face at many different sites. The work of adhesion is the work to part them, or twice the metal's surface energy if that is less. The contact angle follows from it by the Young–Dupré equation.", "method": "r²SCAN+rVV10 with PAW at 450 eV, in the DFT code. The learned potential PET-MAD searched for the face's reconstruction and the film's placing, and DFT relaxed the lowest that it found, with the ceramic's lower half held and the film's outer layers rigid. There is no dipole correction. Each material's crystal and surface energy, and an insulator's band edges, were calculated once beforehand, and aren't among this design's timed runs.", "check_against_measurements": {"summary": "The work of adhesion was compared with published wetting, mostly read at second hand (Samsonov 1980, Xiao 1996, Nicholas 1998, Frage 2002, and others). Nearly all is of liquid drops, whose works were divided by 0.78, the median ratio of the liquids' measured tensions to the calculated surface energies. Only six pairs on these crystals were scored, too few for a verdict. Changes between Ag, Cu, Co and Ni on TiN were 0.89 J/m² off, against 1.68 for predicting none. The one change of substrate was 2.7 J/m² off, against a single doubtful angle for Co on ZrN, so the least change is supported only for a change of metal. On TiN and TiC, Ag, Cu, Co and Sn came out 0.5 to 1.2 J/m² too high. Pairs that reacted in the laboratory or were disputed were left out, though some are allowed here, such as Co on TiC. The angle was not scored, and the height is unchecked. Those six are all on the rock salt structure. Two that were found later, Cu on Mo₂C and Ag on Ti₂SnC, were missed by 0.1 and 0.2 J/m². The second was calculated to wet fully, so its value is just twice silver's surface energy. The other structures are unchecked, as are films of Sb, Bi and compounds.", "properties": {"work of adhesion": {"bar": "missed, with an error in a change of 1.30 J/m² where at most 0.45 was allowed, on 4 independent changes where 8 were needed", "least_change_taken_as_resolved": "1.5 J/m²"}}}, "known_limit": "The work to part is the strained film's, while the metal's surface energy is the unstrained one. The contact angle, the cap on the work of adhesion and any interface energy therefore mix the two, and may be biased where the strain changes the film's area by over 5%, as it does in this cell. The size of that bias wasn't calculated.", "caution": "Some of these results are doubtful; see the notes after them.", "work_of_adhesion_J_per_m2": 2.79, "work_to_part_J_per_m2": 4.14, "work_to_part_before_sides_relax_J_per_m2": 4.39, "work_to_part_by_PET_MAD_J_per_m2": 3.35, "contact_angle_degrees": 0, "metal_surface_energy_J_per_m2": 1.39, "ceramic_surface_energy_mean_of_both_faces_J_per_m2": 5.39, "first_layer_above_highest_ceramic_atom_angstrom": 2.2, "first_layer_to_nearest_ceramic_atom": {"Au–W": {"least_angstrom": 2.73, "mean_angstrom": 2.77}, "Au–C": {"least_angstrom": 3.52, "mean_angstrom": 3.57}}, "area_angstrom2": 87.8, "film_principal_strains": [0.0025, -0.0528], "angle_as_laid_between_film_shortest_in_plane_bond_and_face_shortest_repeat_degrees": 13.9, "k_mesh": [3, 3, 1], "structure_relaxed_by_PET_MAD": {"cell_angstrom": [[8.72, 0.0, 0.0], [-2.907, 10.069, 0.0], [0.0, 0.0, 26.775]], "elements": ["W", "W", "W", "W", "W", "W", "W", "W", "W", "W", "W", "W", "C", "C", "C", "C", "C", "C", "C", "C", "C", "C", "C", "C", "W", "W", "W", "W", "W", "W", "W", "W", "W", "W", "W", "W", "C", "C", "C", "C", "C", "C", "C", "C", "C", "C", "C", "C", "W", "W", "W", "W", "W", "W", "W", "W", "W", "W", "W", "W", "C", "C", "C", "C", "C", "C", "C", "C", "C", "C", "C", "C", "Au", "Au", "Au", "Au", "Au", "Au", "Au", "Au", "Au", "Au", "Au", "Au", "Au", "Au", "Au", "Au", "Au", "Au", "Au", "Au", "Au", "Au", "Au", "Au", "Au", "Au", "Au", "Au", "Au", "Au", "Au", "Au", "Au", "Au", "Au", "Au", "Au", "Au", "Au", "Au", "Au", "Au", "Au", "Au"], "positions_angstrom": [[-1.448, 7.515, 12.268], [-0.024, 5.049, 12.277], [1.463, 7.548, 12.284], [0.001, -0.011, 12.312], [1.432, 2.517, 12.307], [2.894, 5.029, 12.296], [4.372, 7.543, 12.296], [2.906, -0.004, 12.296], [4.354, 2.518, 12.299], [5.834, 5.05, 12.271], [5.833, -0.001, 12.304], [7.269, 2.527, 12.309], [-1.452, 5.871, 10.877], [-0.004, 3.357, 10.902], [1.451, 5.87, 10.895], [5.817, 8.389, 10.9], [1.448, 0.836, 10.912], [2.897, 3.351, 10.91], [4.356, 5.868, 10.897], [0.002, 8.39, 10.896], [4.362, 0.838, 10.909], [5.81, 3.356, 10.903], [2.912, 8.394, 10.899], [7.27, 0.839, 10.91], [-1.453, 7.554, 9.463], [0.001, 5.032, 9.464], [1.456, 7.554, 9.471], [-0.0, -0.0, 9.477], [1.45, 2.516, 9.477], [2.905, 5.033, 9.474], [4.359, 7.553, 9.472], [2.907, 0.001, 9.476], [4.358, 2.517, 9.477], [5.81, 5.031, 9.465], [5.814, 0.001, 9.476], [7.266, 2.516, 9.476], [-1.453, 5.874, 8.089], [0.0, 3.356, 8.089], [1.453, 5.874, 8.089], [5.813, 8.391, 8.089], [1.453, 0.839, 8.089], [2.907, 3.356, 8.089], [4.36, 5.874, 8.089], [0.0, 8.391, 8.089], [4.36, 0.839, 8.089], [5.813, 3.356, 8.089], [2.907, 8.391, 8.089], [7.267, 0.839, 8.089], [-1.456, 7.553, 6.59], [-0.003, 5.036, 6.59], [1.45, 7.553, 6.59], [8.717, 0.001, 6.59], [1.45, 2.518, 6.59], [2.904, 5.036, 6.59], [4.357, 7.553, 6.59], [2.904, 0.001, 6.59], [4.357, 2.518, 6.59], [5.81, 5.036, 6.59], [5.81, 0.001, 6.59], [7.264, 2.518, 6.59], [-1.46, 5.874, 5.5], [-0.007, 3.357, 5.5], [1.447, 5.874, 5.5], [5.807, 8.392, 5.5], [1.447, 0.84, 5.5], [2.9, 3.357, 5.5], [4.353, 5.874, 5.5], [-0.007, 8.392, 5.5], [4.353, 0.84, 5.5], [5.807, 3.357, 5.5], [2.9, 8.392, 5.5], [7.26, 0.84, 5.5], [4.389, 10.937, 14.631], [8.638, 3.482, 14.598], [5.81, 3.431, 14.524], [5.884, 8.254, 14.556], [7.264, 10.863, 14.589], [8.664, 13.406, 14.562], [10.098, 5.896, 14.542], [8.715, 8.324, 14.497], [1.477, 10.893, 14.543], [13.099, 5.842, 14.515], [2.955, 8.394, 14.587], [2.753, 10.201, 16.982], [3.642, 12.954, 17.067], [3.959, 3.917, 16.991], [4.715, 6.659, 17.055], [5.4, 9.38, 17.015], [6.231, 12.034, 16.978], [7.32, 5.615, 16.901], [8.006, 8.375, 17.072], [8.872, 11.21, 16.989], [9.949, 4.656, 16.999], [10.673, 7.426, 16.993], [4.525, 11.141, 19.225], [8.224, 3.818, 19.225], [5.582, 4.733, 19.225], [6.375, 7.479, 19.225], [7.168, 10.225, 19.225], [7.96, 12.971, 19.225], [9.017, 6.564, 19.225], [9.81, 9.31, 19.225], [1.883, 12.056, 19.225], [11.66, 5.648, 19.225], [3.732, 8.394, 19.225], [2.807, 10.225, 21.275], [3.6, 12.971, 21.275], [3.864, 3.818, 21.275], [4.657, 6.564, 21.275], [5.45, 9.31, 21.275], [6.243, 12.056, 21.275], [7.3, 5.648, 21.275], [8.092, 8.394, 21.275], [8.885, 11.141, 21.275], [9.942, 4.733, 21.275], [10.735, 7.479, 21.275]]}, "structure_relaxed_by_DFT": {"cell_angstrom": [[8.72, 0.0, 0.0], [-2.907, 10.069, 0.0], [0.0, 0.0, 26.775]], "elements": ["W", "W", "W", "W", "W", "W", "W", "W", "W", "W", "W", "W", "C", "C", "C", "C", "C", "C", "C", "C", "C", "C", "C", "C", "W", "W", "W", "W", "W", "W", "W", "W", "W", "W", "W", "W", "C", "C", "C", "C", "C", "C", "C", "C", "C", "C", "C", "C", "W", "W", "W", "W", "W", "W", "W", "W", "W", "W", "W", "W", "C", "C", "C", "C", "C", "C", "C", "C", "C", "C", "C", "C", "Au", "Au", "Au", "Au", "Au", "Au", "Au", "Au", "Au", "Au", "Au", "Au", "Au", "Au", "Au", "Au", "Au", "Au", "Au", "Au", "Au", "Au", "Au", "Au", "Au", "Au", "Au", "Au", "Au", "Au", "Au", "Au", "Au", "Au", "Au", "Au", "Au", "Au", "Au", "Au", "Au", "Au", "Au", "Au"], "positions_angstrom": [[-1.441, 7.498, 12.256], [-0.043, 5.059, 12.26], [1.468, 7.552, 12.258], [-0.003, -0.015, 12.294], [1.429, 2.507, 12.284], [2.889, 5.027, 12.276], [4.372, 7.545, 12.269], [2.909, -0.0, 12.272], [4.347, 2.517, 12.276], [5.844, 5.06, 12.259], [5.831, 0.002, 12.277], [7.263, 2.522, 12.282], [-1.454, 5.872, 10.878], [-0.007, 3.36, 10.928], [1.448, 5.871, 10.92], [5.823, 8.384, 10.926], [1.448, 0.831, 10.933], [2.893, 3.352, 10.931], [4.357, 5.866, 10.924], [0.004, 8.39, 10.92], [4.362, 0.841, 10.928], [5.809, 3.36, 10.929], [2.916, 8.394, 10.918], [7.274, 0.839, 10.929], [-1.452, 7.552, 9.455], [-0.001, 5.033, 9.456], [1.455, 7.552, 9.458], [0.001, -0.002, 9.467], [1.45, 2.515, 9.467], [2.904, 5.032, 9.464], [4.361, 7.551, 9.461], [2.907, -0.0, 9.464], [4.358, 2.517, 9.465], [5.81, 5.032, 9.456], [5.815, 0.001, 9.463], [7.266, 2.516, 9.464], [-1.453, 5.874, 8.089], [0.0, 3.356, 8.089], [1.453, 5.874, 8.089], [5.813, 8.391, 8.089], [1.453, 0.839, 8.089], [2.907, 3.356, 8.089], [4.36, 5.874, 8.089], [0.0, 8.391, 8.089], [4.36, 0.839, 8.089], [5.813, 3.356, 8.089], [2.907, 8.391, 8.089], [7.267, 0.839, 8.089], [-1.456, 7.553, 6.59], [-0.003, 5.036, 6.59], [1.45, 7.553, 6.59], [8.717, 0.001, 6.59], [1.45, 2.518, 6.59], [2.904, 5.036, 6.59], [4.357, 7.553, 6.59], [2.904, 0.001, 6.59], [4.357, 2.518, 6.59], [5.81, 5.036, 6.59], [5.81, 0.001, 6.59], [7.264, 2.518, 6.59], [-1.46, 5.874, 5.5], [-0.007, 3.357, 5.5], [1.447, 5.874, 5.5], [5.807, 8.392, 5.5], [1.447, 0.84, 5.5], [2.9, 3.357, 5.5], [4.353, 5.874, 5.5], [-0.007, 8.392, 5.5], [4.353, 0.84, 5.5], [5.807, 3.357, 5.5], [2.9, 8.392, 5.5], [7.26, 0.84, 5.5], [4.383, 10.924, 14.57], [8.644, 3.469, 14.514], [5.799, 3.436, 14.467], [5.901, 8.204, 14.504], [7.271, 10.851, 14.533], [8.657, 13.405, 14.502], [10.095, 5.901, 14.484], [8.728, 8.33, 14.438], [1.472, 10.906, 14.492], [13.078, 5.831, 14.464], [2.951, 8.398, 14.51], [2.785, 10.226, 16.873], [3.661, 13.058, 16.989], [3.946, 3.966, 16.881], [4.826, 6.678, 16.946], [5.444, 9.418, 16.892], [6.234, 12.071, 16.852], [7.314, 5.639, 16.01], [8.011, 8.271, 16.972], [8.871, 11.204, 16.895], [9.888, 4.699, 16.919], [10.726, 7.425, 16.89], [4.542, 11.163, 19.048], [8.242, 3.84, 19.048], [5.599, 4.755, 19.048], [6.392, 7.501, 19.048], [7.185, 10.247, 19.048], [7.977, 12.993, 19.048], [9.034, 6.586, 19.048], [9.827, 9.332, 19.048], [1.9, 12.078, 19.048], [11.677, 5.67, 19.048], [3.749, 8.416, 19.048], [2.824, 10.247, 21.098], [3.617, 12.993, 21.098], [3.882, 3.84, 21.098], [4.674, 6.586, 21.098], [5.467, 9.332, 21.098], [6.26, 12.078, 21.098], [7.317, 5.67, 21.098], [8.109, 8.416, 21.098], [8.902, 11.163, 21.098], [9.959, 4.755, 21.098], [10.752, 7.501, 21.098]]}, "work_of_adhesion_is_capped": "The calculated work to part is larger than the metal's own work of cohesion, so the work of adhesion is the latter. The work to part is the interface's, and a margin of under about 0.1 J/m² doesn't settle which would break first.", "notes_on_the_results": {"warnings": ["The first layer's atoms have moved sideways against one another by 1.0 Å in rms, so that layer has turned or rearranged under the rest of the film, and the results are for that structure. In PET-MAD this placing takes 3.35 J/m² to part, against a median of 3.35 for all 16.", "Relaxed from where they part, the two sides would give 4.28 J/m². The work to part is less, since a side lies lower when it's relaxed as it was first made."]}, "run_times": ["search of a film's placings with PET-MAD (116 atoms): 134 s on 16 vCPUs (AMD EPYC).", "r²SCAN+rVV10 relaxation of a slab, 5 runs (44 to 116 atoms): 41 to 876 s each on 16 vCPUs (AMD EPYC, Intel Xeon)."]}